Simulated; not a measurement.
{"formula": "In3CrO6", "space_group": "P2_1/c", "property": "orbital make-up of the electronic states", "method": {"name": "r²SCAN+U (U = 1 eV on Cr), with Löwdin's projections of the states", "program": "our DFT code", "known_error": "In our tests on eleven compounds of Cr to Ni, VASP's U, which acts on other orbitals than our DFT code's, gave the d states 1 to 9 points more of the valence edge, in one made the lowest empty state another band's, and moved the d states' centre up by up to 0.4 eV and the anion's p down by up to 0.6 in the five where those were compared, while another choice of orbitals often changes a share by 10 to 60% of itself."}, "notes": ["Our DFT code projects the states on free atoms' orbitals, made orthogonal by Löwdin's method, and our own script averages over energy, so counts and shares are approximate.", "A shell's centre is the mean energy of the middle 80% of its filled states, over all its element's atoms, and its marks are the means around their 10% and 90% points. Its count includes its share of the bonds, so a formally empty shell has one too.", "What a shell has below the lowest energy that is counted, as in the 2s bands of N, O and F, is left out, so its count can be short.", "Energies are from the valence-band top, and states are counted down to −12 eV, or −17 for In 5s. A shell may have gaps between its marks, so its centre is a mean and needn't be a level. Weight in a distant band can pull a mark far out, and the centre too.", "The U lowers the filled states of the shell that it acts on and raises the empty ones, so these figures depend on its size.", "The shares of the highest filled and the lowest empty state are means over any states that are degenerate with them. Those within 0.3 eV can differ, since a flatter band nearby can outweigh that state.", "The rest of the states lies in shells that aren't named, such as most elements' outer s, or in no orbital, as between the atoms. At the lowest empty state it is so large that the named shells are a poor description. Most metals' empty p shells aren't projected on, so their neighbours' counts and shares take in part of that weight.", "These states are calculated without spin–orbit coupling, which would split In 5p.", "The remaining notes are on the crystal's structure and ground state.", "In our tests on oxides, the gap in r²SCAN with a U missed measured ones by 0.5 eV on average, and was about as often too wide as too narrow.", "r²SCAN+U can choose the wrong magnetic order, or give one to a crystal that really has none."], "caution": "The crystal's structure or ground state is in some doubt; see the notes after the results.", "values": {"filled_shells": {"In 5s": {"electrons_per_atom": 0.6, "centre_eV": -5.56, "lower_mark_eV": -6.4, "upper_mark_eV": -2.7}, "In 5p": {"electrons_per_atom": 0.7, "centre_eV": -3.95, "lower_mark_eV": -5.6, "upper_mark_eV": -1.8}, "Cr 3d": {"electrons_per_atom": 4.1, "centre_eV": -1.9, "lower_mark_eV": -5.1, "upper_mark_eV": -0.1}, "O 2p": {"electrons_per_atom": 4.9, "centre_eV": -2.99, "lower_mark_eV": -5.5, "upper_mark_eV": -1.3}}, "shares_within_0.3_eV_of_the_valence_band_top_percent": {"Cr 3d": 59, "O 2p": 35, "In 5p": 3, "In 5s": 2, "the rest": 2}, "shares_within_0.3_eV_of_the_conduction_band_bottom_percent": {"In 5s": 43, "O 2p": 16, "In 5p": 4, "Cr 3d": 1, "the rest": 36}, "shares_of_the_highest_filled_state_percent": {"Cr 3d": 54, "O 2p": 42, "In 5p": 2, "the rest": 2}, "shares_of_the_lowest_empty_state_percent": {"In 5s": 47, "O 2p": 12, "Cr 3d": 1, "In 5p": 1, "the rest": 40}}, "structure": {"cell": {"a": 5.278, "b": 5.473, "c": 9.562, "beta": 124}, "sites": [["In", "2a", 0, 0, 0], ["In", "4e", 0.2256, 0.0589, 0.7486], ["Cr", "2d", 0.5, 0, 0.5], ["O", "4e", 0.1276, 0.1843, 0.4278], ["O", "4e", 0.2413, 0.7021, 0.4197], ["O", "4e", 0.402, 0.0762, 0.264]], "relaxed_in": "r²SCAN+U (U = 1 eV on Cr)", "starting_structure": "a calculated one from the Alexandria database"}, "ground_state": {"method": "r²SCAN+U", "program": "our DFT code", "energy_above_hull_meV_per_atom": 79, "magnetic_order": "antiferromagnetic"}, "notes_on_the_results": {"notes": ["The remaining notes are on the crystal's structure and ground state.", "Another structure of this formula, one from Alexandria in space group R-3, lies 66 meV per atom below the crystal."]}, "run_times": {"this_property": ["Our DFT code, r²SCAN+U single point with density of states (40 atoms, 45 k-points, 490-point k-mesh for the density of states, spin-polarised): 12 min on 16 vCPUs (Intel Xeon)."]}}